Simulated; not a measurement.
{"formula": "FePtO2", "space_group": "R-3m", "property": "magnetocrystalline anisotropy and orbital moments", "method": {"name": "r²SCAN with spin–orbit coupling, by second variation with a local stand-in for r²SCAN's exchange–correlation kernel in the spins' response", "program": "dft", "known_error": "On 20 ferromagnetic metals in our tests, given their measured structures and orders, it had the measured easy direction for 15 and the anisotropy constant within a factor of two for 10, but another order can reverse its sign."}, "notes": ["These values belong to the calculated collinear order, which may well not be the real one, and another order would have others.", "The finest k-mesh has 1,944 points, with 109 empty bands and a smearing of 0.1 eV.", "The remaining notes are on the crystal's structure and ground state.", "r²SCAN+U can choose the wrong magnetic order, or give one to a crystal that really has none."], "caution": "The crystal's structure or ground state is in some doubt; see the notes after the results.", "structure": {"cell": {"a": 2.959, "c": 18.379}, "sites": [["Fe", "3a", 0, 0, 0], ["Pt", "3b", 0, 0, 0.5], ["O", "6c", 0, 0, 0.3907]], "relaxed_in": "r²SCAN+U (U = 2.5 eV on Fe)", "starting_structure": "a calculated one from the Open Quantum Materials Database"}, "values": {"anisotropy_constant_MJ_per_m3": null}, "ground_state": {"method": "r²SCAN+U", "program": "dft", "energy_above_hull_meV_per_atom": 72, "magnetic_order": "antiferromagnetic"}, "notes_on_the_results": {"notes": ["None of the figures below is given as a value, since it is an oxide or a halide that comes out as a metal, which is often false and then spoils the anisotropy.", "Spin–orbit coupling is added to the collinear state by second variation. In r²SCAN the spin moments within atomic spheres are Fe ±3.79, O ±0.09 μB. This calculation leaves out the U, so its moments and gap differ from the ground state's.", "The easiest direction comes out as [0.16 0.32 1]. Spins along [0.50 1 −0.01] cost 0.67 meV per magnetic atom more, and along a, the hardest, 1.31. The barrier between the first two is K = 2.30 MJ/m³, to within about 0.04 from the k-points and their smearing. The order has less symmetry than the crystal, and this is for the domain whose spins are reversed by the shortest step along [110] and kept by that along a.", "Orbital moments within atomic spheres, in second variation, with the spins along [0.16 0.32 1] and then along [0.50 1 −0.01], and positive where parallel to the atom's spin: Fe 0.068 and 0.029 μB.", "In the calculated order, spins are opposed in 2/3 of the Fe–Fe pairs at 2.96 Å. The real crystal's pattern can be another.", "The remaining notes are on the crystal's structure and ground state.", "In its magnetic order, a distortion strains the crystal by up to 0.3% and shifts atoms by up to 0.01 Å, which is averaged out in the structure that is given.", "The crystal comes out as a metal with its U, which suits insulators: a U favours moments, and an order of charges or orbitals that would open a gap can be missed."]}, "run_times": {"this_property": ["r²SCAN single point with force-theorem magnetic anisotropy, 2 runs (16 atoms, 243 k-points, spin-polarised): 53 s and 3.7 min (1,944-point k-mesh for the non-self-consistent bands) on 16 vCPUs (AMD EPYC).", "pymatgen, Ewald sums of magnetic dipoles: 1 s on 4 vCPUs (AMD EPYC).", "Together these used 74 vCPU-minutes."]}}